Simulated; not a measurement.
{"formula": "Ba2(CN2)Br2", "space_group": "C2/m", "property": "relaxed structure and formation energy", "method": {"name": "r²SCAN+rVV10", "program": "dft"}, "notes": ["A learned potential took the relaxation's first steps, and DFT finished it. No distortion of lower symmetry was looked for, except any that an order of spins or orbitals brings, so the crystal may be unstable against one.", "The hull is built from a list of measured and predicted phases of these elements, in the same method. Most of those were relaxed by a learned potential and then loosely by DFT, which in a few left the potential's cell as it was.", "Our list of phases has no other structure of this formula, so none was compared.", "The gap in r²SCAN+rVV10 is typically 20 to 30% too narrow, by our tests."], "values": {"formation_energy_eV_per_atom": -1.673, "energy_above_hull_meV_per_atom": 0, "cohesive_energy_eV_per_atom": 5.2, "band_gap_eV": 4.26, "gap_is_direct": false, "least_direct_gap_eV": 4.41, "density_g_per_cm3": 4.29, "volume_Å3_per_atom": 26.23, "magnetic_order": "none", "dimensions_of_bonding": 3, "is_polar": false, "nearest_neighbours_Å": {"C–N": 1.23, "Ba–N": 2.78, "Ba–Br": 3.25}, "neighbours": {"Ba": "3 N (2 at 2.78 and 1 at 2.82 Å) and 4 Br (1 at 3.25, 2 at 3.28 and 1 at 3.34 Å)", "C": "2 N at 1.23 Å (180° apart)", "N": "1 C at 1.23 Å and 3 Ba (2 at 2.78 and 1 at 2.82 Å)", "Br": "4 Ba (1 at 3.25, 2 at 3.28 and 1 at 3.34 Å)"}, "shortest_distances_of_other_pairs_Å": {"Ba–C": 3.48}, "lowest_mixture_of_other_formulas": [{"formula": "BaCN2", "space_group": "I4/mcm", "share_of_atoms": 0.571, "formation_energy_eV_per_atom": -0.992, "structure_is_from": "our own calculations"}, {"formula": "BaBr2", "space_group": "Pnma", "share_of_atoms": 0.429, "formation_energy_eV_per_atom": -2.556, "structure_is_from": "the Materials Project"}], "energy_above_that_mixture_meV_per_atom": -10}, "structure": {"cell": {"a": 10.373, "b": 4.656, "c": 7.651, "beta": 96.46}, "sites": [["Ba", "4i", 0.3243, 0, 0.2152], ["C", "2a", 0, 0, 0], ["N", "4i", 0.1102, 0, 0.954], ["Br", "4i", 0.3666, 0, 0.6547]], "relaxed_in": "r²SCAN+rVV10", "before_relaxation": {"source": "a calculated one, made by putting other elements into a structure from the Materials Project or the Crystallography Open Database and relaxing it with the learned potential PET-OMat", "space_group": "C2/m", "cell": {"a": 10.375, "b": 4.681, "c": 8.022, "beta": 96.1}, "sites": [["Ba", "4i", 0.3215, 0, 0.2166], ["C", "2a", 0, 0, 0], ["N", "4i", 0.1117, 0, 0.9574], ["Br", "4i", 0.3667, 0, 0.646]]}}, "notes_on_the_results": {"notes": ["Through its 3 N and 4 Br, Ba shares edges with 7 Ba, and corners with 4 Ba. That count leaves out C.", "The formation energy is relative to bcc Ba, graphite, N₂ molecules and solid Br₂.", "The relaxed crystal is itself among the listed phases, one from Alexandria.", "No moments survive from a start with parallel spins.", "The band gap is indirect, from a point near k = (0.92, 0, 0.28) to Γ. The least direct gap lies at a point near k = (1, 0.27, 0). Here k is in the reciprocal axes of the conventional cell."], "on_the_method": {"known_error": "On compounds with a large volume per atom in our tests, it missed measured formation enthalpies by 0.06 eV per atom and volumes by 1.7% on average. Its competing phases and elements may have used any of our builds. Put on one zero, their energies agreed within 0.13 meV per atom in nine of ten, but about one magnetic run in fifty ended in another state."}}, "run_times": {"relaxation_and_ground_state": ["r²SCAN+rVV10 single point, 2 runs (7 atoms): 7 s (60 k-points, spin-polarised) and 12 s (225 k-points) on 4 vCPUs (AMD EPYC).", "r²SCAN+rVV10 relaxation (7 atoms, 60 k-points, 6 steps): 22 s on 4 vCPUs (AMD EPYC).", "r²SCAN+rVV10 single point with band energies (7 atoms, 60 k-points, bands at 106 k-points): 7 s on 16 vCPUs (Intel Xeon).", "r²SCAN+rVV10 single point with band energies, 2 runs (7 atoms, 60 k-points): 11 s (bands at 56 k-points) and 15 s (bands at 25 k-points) on 4 vCPUs.", "Together these used 6.3 vCPU-minutes."]}}